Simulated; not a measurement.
{"formula": "ZnCr2S4", "space_group": "Fd-3m", "property": "formation and cohesive energy", "units": {"formation energy": "eV per atom", "cohesive energy": "eV per atom"}, "notes": ["The measured volume is a single paper's, mostly at room temperature, and other papers' can differ from it by 1 or 2%.", "These energies are for 0 K, without zero-point motion, and without spin–orbit coupling unless their method names it.", "The starting structure is a measured one from the Crystallography Open Database, with 14 atoms in the primitive cell.", "The ground states with a U are in PBE+U (U = 2.8 eV on Cr).", "Each ground state has the lowest of a few collinear magnetic orders, which needn't be the real crystal's.", "A method without structure_from relaxed the crystal itself. Its time sums all of its runs on this crystal, with any search of magnetic orders. A method with structure_from starts from that ground state, whose runs its time leaves out, and so does one with relaxed_again_from, which then relaxes the crystal by its own method. Runs on elements and free atoms, which many crystals share, are mostly left out too. Machines differ, so like runs' times can differ severalfold. K-points are counted before symmetry."], "caution": "Some of these results are doubtful; see the notes after them.", "calculated": {"the local density approximation": [{"method": "LDA", "program": "our DFT code", "notes": ["Its PAW files were made for PBE, and in tests two programs' LDA formation energies typically differed by 0.01 eV per atom, and by 0.02 in oxides."], "values": {"formation energy": -0.734}, "volume_above_measured_percent": -7.2, "magnetic_order": "antiferromagnetic", "vCPU_hours": 0.92, "longest_run": "Our DFT code, LDA relaxation (28 atoms, 96 k-points, spin-polarised, 6 steps): 58 s on 16 vCPUs (Intel Xeon)"}], "GGAs": [{"method": "BLYP", "program": "our DFT code", "values": {"formation energy": -0.818}, "volume_above_measured_percent": 7.1, "magnetic_order": "antiferromagnetic", "vCPU_hours": 0.62, "longest_run": "Our DFT code, BLYP single point with band energies (28 atoms, 108 k-points, bands at 13 k-points, spin-polarised): 46 s on 16 vCPUs (Intel Xeon)"}, {"method": "PBE", "program": "our DFT code", "values": {"formation energy": -0.776}, "volume_above_measured_percent": 1.1, "magnetic_order": "antiferromagnetic", "vCPU_hours": 0.81, "longest_run": "Our DFT code, PBE single point with band energies (28 atoms, 108 k-points, bands at 21 k-points, spin-polarised): 50 s on 16 vCPUs (Intel Xeon)"}, {"method": "PBEsol", "program": "our DFT code", "values": {"formation energy": -0.77}, "volume_above_measured_percent": -3.7, "magnetic_order": "antiferromagnetic", "vCPU_hours": 0.68, "longest_run": "Our DFT code, PBEsol single point with band energies (28 atoms, 96 k-points, bands at 40 k-points, spin-polarised): 45 s on 16 vCPUs (Intel Xeon)"}, {"method": "revPBE", "program": "our DFT code", "values": {"formation energy": -0.736}, "volume_above_measured_percent": 3.8, "magnetic_order": "antiferromagnetic", "vCPU_hours": 0.53, "longest_run": "Our DFT code, revPBE single point with band energies (28 atoms, 108 k-points, bands at 30 k-points, spin-polarised): 35 s on 16 vCPUs (AMD EPYC)"}, {"method": "RPBE", "program": "our DFT code", "values": {"formation energy": -0.735}, "volume_above_measured_percent": 4.8, "magnetic_order": "antiferromagnetic", "vCPU_hours": 1.0, "longest_run": "Our DFT code, RPBE single point with band energies (28 atoms, 108 k-points, bands at 30 k-points, spin-polarised): 89 s on 16 vCPUs (Intel Xeon)"}], "GGAs with dispersion forces": [{"method": "BEEF-vdW", "program": "VASP 6.6.1", "values": {"formation energy": -0.819}, "volume_above_measured_percent": 3.8, "magnetic_order": "ferromagnetic, undecided"}, {"method": "optB86b-vdW", "program": "VASP 6.6.1", "values": {"formation energy": -0.822}, "volume_above_measured_percent": -0.8, "magnetic_order": "antiferromagnetic"}, {"method": "optB88-vdW", "program": "VASP 6.6.1", "values": {"formation energy": -0.871}, "volume_above_measured_percent": 1.0, "magnetic_order": "antiferromagnetic"}, {"method": "PBE+D3", "program": "our DFT code", "caution": "Some of these results are doubtful; see the notes after them.", "values": {"formation energy": -0.868}, "volume_above_measured_percent": -0.3, "magnetic_order": "antiferromagnetic", "vCPU_hours": 0.56, "longest_run": "Our DFT code, PBE+D3 single point with band energies (28 atoms, 216 k-points, bands at 40 k-points, spin-polarised): 32 s on 16 vCPUs (AMD EPYC)"}, {"method": "rev-vdW-DF2", "program": "VASP 6.6.1", "values": {"formation energy": -0.821}, "volume_above_measured_percent": -0.7, "magnetic_order": "antiferromagnetic"}, {"method": "rVV10", "program": "VASP 6.6.1", "values": {"formation energy": -0.815}, "volume_above_measured_percent": 2.7, "magnetic_order": "antiferromagnetic"}, {"method": "vdW-DF-cx", "program": "VASP 6.6.1", "values": {"formation energy": -0.804}, "volume_above_measured_percent": -2.2, "magnetic_order": "antiferromagnetic"}, {"method": "vdW-DF2", "program": "VASP 6.6.1", "values": {"formation energy": -0.903}, "volume_above_measured_percent": 9.3, "magnetic_order": "antiferromagnetic"}, {"method": "vdW-DF3-opt2", "program": "VASP 6.6.1", "values": {"formation energy": -0.821}, "volume_above_measured_percent": -1.2, "magnetic_order": "antiferromagnetic"}], "meta-GGAs": [{"method": "LAK", "program": "VASP 6.6.1", "values": {"formation energy": -1.123}, "volume_above_measured_percent": 4.9, "magnetic_order": "ferromagnetic"}, {"method": "MS2", "program": "VASP 6.6.1", "values": {"formation energy": -0.992}, "volume_above_measured_percent": 0.2, "magnetic_order": "antiferromagnetic"}, {"method": "OFR2", "program": "VASP 6.6.1", "notes": ["In our tests this functional took one or more elements, which it isn't run on, to energies that seem too low by over 0.1 eV per atom. A compound could do the same."], "values": {"formation energy": -0.92}, "volume_above_measured_percent": -1.9, "magnetic_order": "antiferromagnetic"}, {"method": "revTPSS", "program": "VASP 6.6.1", "notes": ["In our tests this functional took one or more elements, which it isn't run on, to energies that seem too low by over 0.1 eV per atom. A compound could do the same."], "values": {"formation energy": -0.778}, "volume_above_measured_percent": -0.1, "magnetic_order": "antiferromagnetic"}, {"method": "r²SCAN", "program": "our DFT code", "values": {"formation energy": -1.072, "cohesive energy": 3.97}, "volume_above_measured_percent": 0.9, "magnetic_order": "ferromagnetic", "vCPU_hours": 0.92, "longest_run": "Our DFT code, r²SCAN relaxation (28 atoms, 36 k-points, spin-polarised, 5 steps): 91 s on 16 vCPUs (AMD EPYC)"}, {"method": "r²SCAN", "program": "VASP 6.6.1", "values": {"formation energy": -1.082, "cohesive energy": 3.96}, "volume_above_measured_percent": 1.0, "magnetic_order": "ferromagnetic, undecided"}, {"method": "r²SCAN+D3", "program": "our DFT code", "caution": "Some of these results are doubtful; see the notes after them.", "values": {"formation energy": -1.111}, "volume_above_measured_percent": -0.2, "magnetic_order": "ferromagnetic, undecided", "vCPU_hours": 0.35, "longest_run": "Our DFT code, r²SCAN+D3 single point with band energies (14 atoms, 6×6×6 k-mesh, bands at 30 k-points, spin-polarised): 23 s on 16 vCPUs (Intel Xeon)"}, {"method": "r²SCAN+D4", "program": "our DFT code", "values": {"formation energy": -1.107}, "volume_above_measured_percent": -0.4, "magnetic_order": "ferromagnetic, undecided", "vCPU_hours": 0.27, "longest_run": "Our DFT code, r²SCAN+D4 single point (28 atoms, 32 k-points, spin-polarised, light settings): 17 s on 4 vCPUs (AMD EPYC)"}, {"method": "r²SCAN+rVV10", "program": "our DFT code", "values": {"formation energy": -1.079, "cohesive energy": 4.15}, "volume_above_measured_percent": -0.2, "magnetic_order": "ferromagnetic, undecided", "vCPU_hours": 0.43, "longest_run": "Our DFT code, r²SCAN+rVV10 single point (28 atoms, 108 k-points, spin-polarised): 25 s on 16 vCPUs (Intel Xeon)"}, {"method": "SCAN", "program": "VASP 6.6.1", "values": {"formation energy": -1.089}, "volume_above_measured_percent": 0.2, "magnetic_order": "ferromagnetic, undecided"}], "functionals with a Hubbard U": [{"method": "PBE+U", "program": "our DFT code", "is_fitted_to_such_measurements": true, "notes": ["The reference energies of O₂, F₂, Cl₂ and each metal with a U, and most values of U, were fitted to measured formation enthalpies, which may have included this crystal's."], "values": {"formation energy": -0.821}, "volume_above_measured_percent": 4.1, "magnetic_order": "ferromagnetic", "vCPU_hours": 0.24, "longest_run": "Our DFT code, PBE+U single point (28 atoms, 16 k-points, spin-polarised, light settings): 17 s on 4 vCPUs (AMD EPYC)"}], "hybrid functionals": [{"method": "B3LYP", "program": "our DFT code", "values": {"formation energy": -1.089}, "volume_above_measured_percent": 5.6, "magnetic_order": "ferromagnetic", "vCPU_hours": 6.9, "longest_run": "Our DFT code, B3LYP single point (28 atoms, 32 k-points, spin-polarised): 5.5 min on 32 vCPUs (AMD EPYC)"}, {"method": "HSE06", "program": "our DFT code", "values": {"formation energy": -1.072}, "volume_above_measured_percent": 1.3, "magnetic_order": "ferromagnetic", "vCPU_hours": 5.7, "longest_run": "Our DFT code, HSE06 single point (28 atoms, 32 k-points, spin-polarised): 3.9 min on 32 vCPUs (AMD EPYC)"}, {"method": "HSE06+D3", "program": "our DFT code", "caution": "Some of these results are doubtful; see the notes after them.", "values": {"formation energy": -1.185}, "volume_above_measured_percent": -0.3, "magnetic_order": "ferromagnetic", "vCPU_hours": 6.0, "longest_run": "Our DFT code, HSE06+D3 single point (28 atoms, 32 k-points, spin-polarised): 5.2 min on 32 vCPUs (Intel Xeon)"}, {"method": "HSEsol", "program": "our DFT code", "values": {"formation energy": -1.099}, "volume_above_measured_percent": -1.7, "magnetic_order": "ferromagnetic", "vCPU_hours": 15, "longest_run": "Our DFT code, HSEsol relaxation (28 atoms, 32 k-points, spin-polarised, 4 steps): 13 min on 32 vCPUs (Intel Xeon)"}, {"method": "PBE0", "program": "our DFT code", "values": {"formation energy": -1.078}, "volume_above_measured_percent": 1.1, "magnetic_order": "ferromagnetic", "vCPU_hours": 7.1, "longest_run": "Our DFT code, PBE0 single point (28 atoms, 32 k-points, spin-polarised): 5.4 min on 32 vCPUs (AMD EPYC)"}, {"method": "r²SCAN0", "program": "our DFT code", "values": {"formation energy": -1.21}, "volume_above_measured_percent": 0.9, "magnetic_order": "ferromagnetic", "vCPU_hours": 5.2, "longest_run": "Our DFT code, r²SCAN0 single point (28 atoms, 32 k-points, spin-polarised): 3.5 min on 32 vCPUs (AMD EPYC)"}, {"method": "r²SCANh", "program": "our DFT code", "values": {"formation energy": -1.14}, "volume_above_measured_percent": 0.9, "magnetic_order": "ferromagnetic", "vCPU_hours": 4.6, "longest_run": "Our DFT code, r²SCANh single point (28 atoms, 32 k-points, spin-polarised): 3.1 min on 32 vCPUs (AMD EPYC)"}]}, "without_a_value": [{"methods": ["AM05 in VASP"], "why": "It ran, and gave no value of this that we count. Its report says: Elemental S couldn't be calculated in AM05, so there is no formation energy."}], "notes_on_the_results": {"notes_on_several_methods": [{"methods": ["PBE+D3", "revPBE+D3", "r²SCAN+D3", "HSE06+D3"], "note": "D3's coefficients change steeply with this crystal's size, which may have given it a false cell, energy, modulus or magnetic order."}]}}